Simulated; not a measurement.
{"formula": "C26H30N12O8", "space_group": "P-1", "property": "relaxed structure and formation energy", "method": {"name": "r²SCAN+rVV10", "program": "dft", "known_error": "On molecular and organic crystals with hydrogen in our tests, none with a Hubbard U, it put 14 formation energies 0.1 eV per atom below their measured enthalpies, and made volumes 5% too small, on average. Its competing phases and elements may have used any of our builds. Put on one zero, their energies agreed within 0.13 meV per atom in nine of ten, but about one magnetic run in fifty ended in another state."}, "notes": ["The hull is built from a list of measured and predicted phases of these elements, in the same method. Most of those were relaxed by a learned potential and then loosely by DFT, which in a few left the potential's cell as it was.", "The formation energy leaves out zero-point energy, which matters with so much hydrogen, and in our tests those of compounds rich in N–H bonds lay 0.06 to 0.19 eV per atom below their measured enthalpies.", "The cohesive energy is relative to free atoms, and not to free molecules.", "An organic compound can lie far above the hull and still keep, since its bonds change only over high barriers.", "The groups are judged by their atoms' distances, and leave out bonds to metals.", "A label such as C1 counts that element's sites, in the structure's order.", "The formation energy is relative to graphite, H₂ molecules, O₂ molecules and N₂ molecules.", "Our list of phases has no other structure of this formula, so none was compared.", "In a crystal of molecules, the gap in r²SCAN+rVV10 was typically 35 to 45% narrower than by G₀W₀ in our tests."], "values": {"formation_energy_eV_per_atom": -0.274, "energy_above_hull_meV_per_atom": 191, "cohesive_energy_eV_per_atom": 4.89, "band_gap_eV": 2.64, "gap_is_direct": false, "least_direct_gap_eV": 2.65, "density_g_per_cm3": 1.57, "volume_Å3_per_atom": 8.9, "magnetic_order": "none", "covalent_groups_of_non_metals_per_formula_unit": {"C6H10O4": 1, "C5H5N3O": 4}, "dimensions_of_bonding": 0, "is_polar": false, "nearest_neighbours_Å": {"H–N": 1.01, "H–O": 1.02, "C–H": 1.08, "C–O": 1.22, "C–N": 1.33}, "neighbours": {"C1 and C5": "2 H at 1.09 to 1.10 Å (105 to 106° apart) and 2 C at 1.51 to 1.52 Å (C–C–C 112 to 114°)", "C2, C4, C9, C11, C12 and C13": "1 H at 1.08 to 1.09 Å, 1 N at 1.33 Å and 1 C at 1.39 Å (N–C–C 121 to 122°)", "C3 and C10": "1 O at 1.24 to 1.25 Å, 1 N at 1.33 Å (O–C–N 124°) and 1 C at 1.49 to 1.50 Å", "C6 and C7": "1 N at 1.33 to 1.34 Å and 2 C at 1.39 to 1.50 Å", "C8": "2 O at 1.22 and 1.33 Å (123° apart) and 1 C at 1.51 Å", "H1, H2, H3, H4, H5, H8, H9, H11, H13 and H14": "1 C at 1.08 to 1.10 Å", "H6": "1 N at 1.01 Å, facing 1 O at 2.11 Å (N–H···O 142°)", "H7": "1 O at 1.02 Å, facing 1 N at 1.64 Å (O–H···N 179°)", "H10": "1 N at 1.03 Å, facing 1 O at 1.73 Å (N–H···O 175°)", "H12": "1 N at 1.02 Å, facing 1 O at 1.94 Å (N–H···O 172°)", "H15": "1 N at 1.01 Å, facing 1 N at 2.38 Å (N–H···N 131°)", "O1, O3 and O4": "1 C at 1.22 to 1.25 Å", "O2": "1 H at 1.02 Å and 1 C at 1.33 Å", "N1, N3, N4 and N5": "2 C at 1.33 to 1.34 Å (116 to 118° apart)", "N2 and N6": "2 H at 1.01 to 1.03 Å (119 to 120° apart) and 1 C at 1.33 Å"}, "lowest_mixture_of_other_formulas": [{"formula": "NH4CH2O2N", "space_group": "Ibam", "share_of_atoms": 0.579, "formation_energy_eV_per_atom": -0.731, "structure_is_from": "the Materials Project"}, {"formula": "C", "share_of_atoms": 0.27}, {"formula": "C3H6N6", "space_group": "P2_1/c", "share_of_atoms": 0.099, "formation_energy_eV_per_atom": -0.23}, {"formula": "NH3", "space_group": "P2_13", "share_of_atoms": 0.053, "formation_energy_eV_per_atom": -0.365, "structure_is_from": "the Materials Project"}], "energy_above_that_mixture_meV_per_atom": 191}, "structure": {"cell": {"a": 5.101, "b": 11.379, "c": 12.12, "alpha": 74.41, "beta": 87.32, "gamma": 86.57}, "sites": [["C", "2i", 0.0073, 0.496, 0.3411], ["C", "2i", 0.0203, 0.8335, 0.5373], ["C", "2i", 0.038, 0.1534, 0.0962], ["C", "2i", 0.0644, 0.8394, 0.3162], ["C", "2i", 0.1039, 0.4787, 0.4614], ["C", "2i", 0.1454, 0.1008, 0.6405], ["C", "2i", 0.1868, 0.774, 0.9683], ["C", "2i", 0.192, 0.4419, 0.2652], ["C", "2i", 0.2324, 0.7751, 0.4935], ["C", "2i", 0.3473, 0.028, 0.7201], ["C", "2i", 0.3588, 0.7072, 0.9128], ["C", "2i", 0.4099, 0.3606, 0.9234], ["C", "2i", 0.4187, 0.7074, 0.1309], ["H", "2i", 0.0055, 0.8297, 0.6279], ["H", "2i", 0.0249, 0.4064, 0.7019], ["H", "2i", 0.0785, 0.8437, 0.2257], ["H", "2i", 0.162, 0.3825, 0.4987], ["H", "2i", 0.1843, 0.5432, 0.6578], ["H", "2i", 0.1696, 0.0882, 0.9602], ["H", "2i", 0.2345, 0.4213, 0.1118], ["H", "2i", 0.282, 0.5292, 0.4568], ["H", "2i", 0.2468, 0.4167, 0.8798], ["H", "2i", 0.3402, 0.0932, 0.2731], ["H", "2i", 0.3362, 0.7076, 0.8244], ["H", "2i", 0.3526, 0.0392, 0.0857], ["H", "2i", 0.3857, 0.7253, 0.5494], ["H", "2i", 0.445, 0.7082, 0.2192], ["H", "2i", 0.5038, 0.9538, 0.5948], ["O", "2i", 0.0675, 0.1587, 0.1957], ["O", "2i", 0.1034, 0.4594, 0.1605], ["O", "2i", 0.3557, 0.0377, 0.8197], ["O", "2i", 0.4016, 0.3882, 0.2954], ["N", "2i", 0.169, 0.104, 0.5295], ["N", "2i", 0.1964, 0.088, 0.0425], ["N", "2i", 0.2168, 0.7744, 0.0769], ["N", "2i", 0.2544, 0.7771, 0.383], ["N", "2i", 0.4399, 0.3597, 0.0324], ["N", "2i", 0.4925, 0.0469, 0.3218]], "relaxed_in": "r²SCAN+rVV10", "before_relaxation": {"source": "a measured one from the Crystallography Open Database", "space_group": "P-1", "cell": {"a": 5.243, "b": 11.965, "c": 12.256, "alpha": 75.13, "beta": 87.66, "gamma": 83.72}, "sites": [["C", "2i", 0.0108, 0.4949, 0.3431], ["C", "2i", 0.0255, 0.8347, 0.5321], ["C", "2i", 0.0343, 0.1529, 0.098], ["C", "2i", 0.0586, 0.8376, 0.3167], ["C", "2i", 0.1015, 0.4773, 0.4626], ["C", "2i", 0.1441, 0.1014, 0.642], ["C", "2i", 0.1892, 0.7752, 0.9653], ["C", "2i", 0.1932, 0.4428, 0.269], ["C", "2i", 0.2289, 0.7751, 0.4895], ["C", "2i", 0.3476, 0.031, 0.7199], ["C", "2i", 0.3586, 0.7088, 0.9117], ["C", "2i", 0.4102, 0.3572, 0.9287], ["C", "2i", 0.4224, 0.7096, 0.1243], ["H", "2i", 0.0201, 0.8312, 0.6088], ["H", "2i", 0.0216, 0.4223, 0.6909], ["H", "2i", 0.0632, 0.8402, 0.2402], ["H", "2i", 0.1477, 0.395, 0.4951], ["H", "2i", 0.1509, 0.5383, 0.6539], ["H", "2i", 0.173, 0.0904, 0.9711], ["H", "2i", 0.233, 0.4238, 0.1213], ["H", "2i", 0.2541, 0.5169, 0.4608], ["H", "2i", 0.2727, 0.403, 0.8887], ["H", "2i", 0.331, 0.0842, 0.274], ["H", "2i", 0.3309, 0.7107, 0.8367], ["H", "2i", 0.339, 0.045, 0.0839], ["H", "2i", 0.357, 0.7335, 0.5384], ["H", "2i", 0.452, 0.7082, 0.199], ["H", "2i", 0.498, 0.963, 0.6066], ["O", "2i", 0.0639, 0.1553, 0.1964], ["O", "2i", 0.1086, 0.4615, 0.1652], ["O", "2i", 0.3552, 0.0382, 0.8183], ["O", "2i", 0.3968, 0.3901, 0.2981], ["N", "2i", 0.163, 0.1031, 0.5326], ["N", "2i", 0.1905, 0.0905, 0.0436], ["N", "2i", 0.2207, 0.7756, 0.0728], ["N", "2i", 0.2488, 0.775, 0.3812], ["N", "2i", 0.44, 0.3578, 0.0356], ["N", "2i", 0.4883, 0.0395, 0.3228]]}}, "measured": ["Measured at an unlisted temperature: a = 5.243 Å, b = 11.965 Å, c = 12.256 Å, α = 75.13°, β = 87.66° and γ = 83.72° (Wang et al., CrystEngComm, 2015; COD 7218806). The relaxed volume is 8.5% smaller. In the measured cell, the relaxed fractional coordinates put every atom but H within 0.10 Å of its measured place, and every H within 0.25 Å. A measured place of H is often rough, above all where it was found with X-rays, which hardly see H and put it too near the atom that it is bonded to."], "notes_on_the_results": {"notes": ["DFT reaches this structure both by itself and after a learned potential has taken the relaxation's first steps. No distortion of lower symmetry was looked for, except any that an order of spins or orbitals brings, so the crystal may be unstable against one.", "Its volume ends 8% smaller than in the measured structure from which it began. The calculation leaves out thermal and zero-point expansion.", "The strongest bonds, judged by their lengths, form separate C₆H₁₀O₄ and C₅H₅ON₃ groups, and the shortest contact between those is H–N at 1.64 Å. Between atoms other than H it is O–N at 2.67 Å.", "No moments survive from a start with parallel spins.", "The band gap is indirect, from the zone-boundary point k = (0, 0.5, 0.5) to the zone-boundary point k = (0, 0, 0.5). At their nearest, the two edges' k-points lie 0.29 Å⁻¹ apart. The least direct gap lies at the zone-boundary point k = (0, 0, 0.5). Here k is in the reciprocal axes of the conventional cell."]}, "run_times": {"relaxation_and_ground_state": ["The learned potential PET-MAD, first guess at the structure, which DFT may not use (76 atoms): 33 s on 4 vCPUs (Intel Xeon).", "r²SCAN+rVV10 single point, 2 runs (76 atoms, 16 k-points, spin-polarised): 14 to 16 s each on 16 vCPUs (AMD EPYC).", "r²SCAN+rVV10 relaxation, 5 runs (76 atoms): from 11 s (16 k-points, 2 steps) to 51 s (72 k-points, 2 steps) on 16 vCPUs, summing to 2.3 min.", "r²SCAN+rVV10 single point with band energies, 3 runs (76 atoms, 16 k-points): from 12 s (bands at 30 k-points) to 41 s (bands at 49 k-points) on 16 vCPUs, summing to 84 s.", "Together these used 69 vCPU-minutes."]}}